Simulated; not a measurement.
{"formula": "Ti5Pd9P7", "space_group": "Amm2", "property": "relaxed structure and formation energy", "method": {"name": "r²SCAN", "program": "dft", "known_error": "On compounds other than oxides and halides in our tests, it missed measured formation enthalpies by 0.06 eV per atom and volumes by 1.6% on average. Its competing phases and elements may have used any of our builds. Put on one zero, their energies agreed within 0.13 meV per atom in nine of ten, but about one magnetic run in fifty ended in another state."}, "notes": ["A learned potential took the relaxation's first steps, and DFT finished it. No distortion of lower symmetry was looked for, except any that an order of spins or orbitals brings, so the crystal may be unstable against one.", "The hull is built from a list of measured and predicted phases of these elements, in the same method. Most of those were relaxed by a learned potential and then loosely by DFT, which in a few left the potential's cell as it was.", "In our tests the cohesive energies of 22 transition metals missed by 0.4 eV per atom on average, and a compound carries its elements' errors in proportion.", "The states at the Fermi level are averaged over about 0.1 eV.", "A label such as Ti1 counts that element's sites, in the structure's order.", "Our list of phases has no other structure of this formula, so none was compared."], "structure": {"cell": {"a": 3.649, "b": 26.096, "c": 6.395}, "sites": [["Ti", "2a", 0, 0, 0], ["Ti", "4d", 0, 0.0873, 0.3709], ["Ti", "4e", 0.5, 0.2299, 0.7439], ["Pd", "2b", 0.5, 0, 0.3552], ["Pd", "4d", 0, 0.1421, 0.8024], ["Pd", "4d", 0, 0.1967, 0.4171], ["Pd", "4e", 0.5, 0.0593, 0.728], ["Pd", "4e", 0.5, 0.1547, 0.1403], ["P", "2a", 0, 0, 0.6074], ["P", "4d", 0, 0.2165, 0.0335], ["P", "4e", 0.5, 0.0654, 0.095], ["P", "4e", 0.5, 0.1437, 0.5519]], "relaxed_in": "r²SCAN", "before_relaxation": {"source": "a guess, made by putting other elements into another crystal's structure, and relaxing or resizing it with learned potentials", "space_group": "Amm2", "cell": {"a": 3.68, "b": 25.927, "c": 6.394}, "sites": [["Ti", "2a", 0, 0, 0], ["Ti", "4d", 0, 0.0866, 0.3769], ["Ti", "4e", 0.5, 0.229, 0.7631], ["Pd", "2b", 0.5, 0, 0.3561], ["Pd", "4d", 0, 0.1422, 0.8174], ["Pd", "4d", 0, 0.1978, 0.4371], ["Pd", "4e", 0.5, 0.0597, 0.727], ["Pd", "4e", 0.5, 0.1561, 0.1612], ["P", "2a", 0, 0, 0.6097], ["P", "4d", 0, 0.2153, 0.0551], ["P", "4e", 0.5, 0.0666, 0.0954], ["P", "4e", 0.5, 0.144, 0.5632]]}}, "values": {"formation_energy_eV_per_atom": -0.86, "energy_above_hull_meV_per_atom": 9, "cohesive_energy_eV_per_atom": 4.86, "band_gap_eV": 0.0, "states_at_fermi_level_per_eV_per_atom": 0.43, "unenhanced_sommerfeld_coefficient_mJ_per_K2_per_mol_of_atoms": 1.01, "density_g_per_cm3": 7.71, "volume_Å3_per_atom": 14.5, "magnetic_order": "none", "dimensions_of_bonding": 3, "is_polar": true, "nearest_neighbours_Å": {"Pd–P": 2.35, "Ti–P": 2.51}, "neighbours": {"Ti1": "5 P (1 at 2.51 and 4 at 2.57 Å), 6 Pd (2 at 2.91 and 4 at 2.96 Å) and 2 Ti at 3.29 Å", "Ti2": "5 P (2 at 2.60, 2 at 2.61 and 1 at 2.73 Å), 8 Pd at 2.87 to 3.11 Å and 1 Ti at 3.29 Å", "Ti3": "5 P (1 at 2.56, 2 at 2.62 and 2 at 2.66 Å), 8 Pd at 2.87 to 3.21 Å and 2 Ti at 3.37 Å", "Pd1": "4 P (2 at 2.38 and 2 at 2.43 Å), 2 Pd at 2.84 Å and 6 Ti (2 at 2.91 and 4 at 2.92 Å) [PdP₄ tetrahedron, angles 91 to 118°]", "Pd2": "5 P (2 at 2.43, 1 at 2.44 and 2 at 3.29 Å), 5 Pd (3 at 2.85 and 2 at 2.87 Å) and 3 Ti (2 at 2.95 and 1 at 3.11 Å) [1 more P at 3.91 Å]", "Pd3": "4 P (1 at 2.38, 2 at 2.45 and 1 at 2.51 Å), 3 Pd (2 at 2.77 and 1 at 2.85 Å) and 5 Ti (3 at 2.87 and 2 at 2.91 Å) [PdP₄ tetrahedron, angles 96 to 117°]", "Pd4": "4 P (1 at 2.35, 1 at 2.47 and 2 at 2.51 Å), 3 Pd (1 at 2.84 and 2 at 2.87 Å) and 4 Ti (2 at 2.96 and 2 at 3.01 Å) [PdP₄ tetrahedron, angles 93 to 114°]", "Pd5": "4 P (1 at 2.35, 2 at 2.53 and 1 at 2.65 Å), 4 Pd (2 at 2.77 and 2 at 2.85 Å) and 4 Ti (2 at 2.93, 1 at 3.08 and 1 at 3.21 Å)", "P1 and P4": "6 Pd at 2.43 to 2.65 Å and 3 Ti at 2.51 to 2.73 Å", "P2": "5 Pd at 2.38 to 2.53 Å and 4 Ti (2 at 2.62 and 2 at 2.66 Å)", "P3": "5 Pd (2 at 2.35, 1 at 2.38 and 2 at 3.29 Å) and 4 Ti (2 at 2.57 and 2 at 2.60 Å)"}, "lowest_mixture_of_other_formulas": [{"formula": "Pd3P", "space_group": "Pnma", "share_of_atoms": 0.476, "formation_energy_eV_per_atom": -0.509, "structure_is_from": "the Materials Project"}, {"formula": "TiP", "space_group": "P6_3/mmc", "share_of_atoms": 0.429, "formation_energy_eV_per_atom": -1.314, "structure_is_from": "the Materials Project"}, {"formula": "TiPd3", "space_group": "P6_3/mmc", "share_of_atoms": 0.095, "formation_energy_eV_per_atom": -0.658, "structure_is_from": "the Materials Project"}], "energy_above_that_mixture_meV_per_atom": 9}, "notes_on_the_results": {"notes": ["Through their 5 P, Ti1 and Ti3 each share edges with 4 Ti and 8 Pd, and corners with 6 Ti (Ti–P–Ti 124 to 143°) and 10 Pd. Through its 5 P, Ti2 shares edges with 3 Ti and 9 Pd, and corners with 6 Ti (Ti–P–Ti 113 to 143°) and 10 Pd. Through its 4 to 5 P, each Pd shares edges with 4 to 6 Ti and 2 to 7 Pd, and corners with 2 to 8 Ti and 8 to 14 Pd (Pd–P–Pd 92 to 146°).", "The formation energy is relative to ω-Ti (lower in r²SCAN than its usual form), fcc Pd (ferromagnetic in r²SCAN, unlike the real metal; the moments lower that metal by about 10 meV per Pd atom) and black P (measured enthalpies usually start from red P or else from white P, which lies higher).", "The relaxed crystal is itself among the listed phases, one built by analogy with a form of Hf₅Pd₉P₇.", "No lower state came from starting with parallel or opposed spins."]}, "run_times": {"relaxation_and_ground_state": ["The learned potential PET-MAD, first guess at the structure, which DFT may not use (21 atoms): 13 s on 4 vCPUs (AMD EPYC).", "r²SCAN single point, 4 runs (21 atoms): from 34 s (120 k-points, light settings) to 62 s (36 k-points, spin-polarised) on 4 vCPUs (Intel Xeon), summing to 2.8 min.", "r²SCAN single point, 10 runs: from 13 s (21 atoms, 112 k-points, spin-polarised, light settings) to 2.5 min (42 atoms, 72 k-points, spin-polarised, light settings) on 16 vCPUs, summing to 7.4 min.", "r²SCAN relaxation (21 atoms, 112 k-points, 6 steps): 40 s on 16 vCPUs (Intel Xeon).", "r²SCAN single point with band energies (21 atoms, 144 k-points, bands at 147 k-points): 28 s on 16 vCPUs (AMD EPYC).", "Together these used 2.5 vCPU-hours."]}}